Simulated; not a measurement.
{"material": "amorphous SiO₂/largely crystalline HfO₂ with an oxide layer of 75% Ti and 25% Pr", "family": "dipole layers between amorphous silica and largely crystalline hafnia", "design": {"dopant": "Ti", "codopant": "Pr", "share": 25}, "added_cations_1e14_per_cm2": {"Pr": 1.81, "Ti": 5.44}, "method": "Learned potentials made this structure. NEP89 quenched the two films, and PET-MAD relaxed them, and then, with every mass set to 25 u, melted the middle of the stack at 5000 K, held it at 3200 K for 4.5 ps, cooled it to 1400 K in 9 ps and then to 100 K, and relaxed it. r²SCAN in our DFT code at 500 eV (PAW, Γ point, dipole correction) then relaxed it for up to 12 steps, towards 0.12 eV/Å. Atoms tagged 0 stayed where the potentials put them, and those tagged 2 moved as one body. The undoped stacks' and crystalline oxides' values were calculated beforehand in our DFT code, with the same PAW files. A threshold shift is the vacuum step of a blank, which is the same stack with a layer of HfO₂, less this stack's. The learned potential is poor for open 4f shells, so it melted La in place of Pr, and only the DFT relaxation tells the two apart. There Pr is trivalent, with its 4f electrons held in the core, so their levels are left out of the gap.", "check_against_measurements": "This method missed its check: for six elements, differences between mean shifts were 0.32 V off, where 0.25 was allowed and predicting no change gives 0.44. That supports a large change's direction, and not its size. The other quantities are unchecked. No measured shift was compared for Pr. Measured with Ti alone, in other stacks: about +0.25 V for 1 nm of its oxide (Maeng et al., Applied Physics Letters 96, 082905, 2010).", "limits": "There is no silicon channel, gate metal or fixed charge, and the layer was put at the interface by hand. The potentials have no explicit long-range electrostatics. PET-MAD's energies favour large dipoles more than r²SCAN's do, so it probably exaggerates differences between layers. The slab's free faces can set its gap. The melt's height is fixed by an assumed volume for each oxide, which the added thickness mostly repeats.", "note": "This is one small glass. Its step scatters from glass to glass by 0.6 to 1.2 V, depending on the layer, so only the mean of many is a prediction. A state's shares are as our DFT code divides it among the atoms, and another division would give other shares.", "caution": "Some of these results are doubtful; see the notes after them.", "zero_of_the_shifts": "The blank only adds HfO₂ to HfO₂, which should shift nothing, yet its vacuum step lies 0.26 ± 0.05 V from that of the stack with no layer, for an unknown cause. So the zero of these shifts is unsure by about that much, and those from the blank were mostly more negative than the measured ones. This layer's mean shift is negative from the blank and positive from the stack with no layer, so the calculation doesn't show which way it moves a threshold.", "threshold_shift_of_all_cells_V": {"mean": -0.144, "standard_error": 0.068, "cells": 127, "mean_from_the_stack_with_no_layer": 0.122}, "r2SCAN": {"vacuum_step_hafnia_less_silica_eV": -1.267, "slab_gap_eV": 2.935, "highest_filled_state_shares": {"O": 0.96, "Si": 0.0, "Hf": 0.04, "Ti": 0.0, "Pr": 0.0}, "lowest_empty_state_shares": {"O": 0.19, "Si": 0.01, "Hf": 0.01, "Ti": 0.79, "Pr": 0.0}, "threshold_shift_V": 0.351, "largest_force_left_eV_per_angstrom": 0.105, "dopants": {"Pr": {"effective_coordination_number": 4.73, "oxygen_bond_angstrom": 2.364, "share_of_its_oxygens_on_Si": 0.44, "share_of_its_oxygens_on_Hf": 0.33}, "Ti": {"effective_coordination_number": 4.42, "oxygen_bond_angstrom": 1.884, "share_of_its_oxygens_on_Si": 0.48, "share_of_its_oxygens_on_Hf": 0.39}}, "Si_O_Si_bridges": 41, "oxygens_on_one_Si": 14, "O_O_bonds": 0}, "structure_from_the_learned_potentials": {"cell_angstrom": [10.5, 10.5, 30.0], "elements": "O O O O O O O O O O Si O O Si O Si O Si Si Si O O Si O Si Si O O O O O O O O O Si Si Si Si O O O O Si Si Si Si O O O O O O Si O Si Si Si O Si Si O O O Si O O O O O O O O O Hf O O Hf O O O O Hf Hf O Hf Hf O O O O O O O Hf Hf Hf O O O Hf O O O O Hf O O O O O Hf Hf O O O O Hf O O O Hf Hf O O Hf Hf O O O Hf O Hf O O Hf Hf O Hf O Hf O O O Ti Ti O O Ti O O O O O Ti O Ti O O O O O O Ti Pr O Pr", "tags": "11111101011001100110110011000111111010000000110010101101010001010100000021221212222211112112111112211221111222121222221121212211222221111121221111111111111111111111111", "positions_angstrom": [[4.505, 6.551, 11.335], [8.425, 8.549, 15.353], [9.162, 10.004, 10.954], [1.244, 0.395, 10.354], [9.702, 5.181, 11.587], [1.324, 5.25, 18.969], [4.453, 9.65, 7.183], [2.798, 7.384, 13.182], [8.537, 1.467, 6.734], [8.559, 7.313, 10.817], [5.477, 9.272, 17.339], [7.376, 3.233, 5.421], [0.946, 4.693, 7.423], [2.82, 1.258, 13.153], [5.891, 0.244, 11.103], [6.876, 3.673, 9.344], [5.668, 2.308, 6.946], [6.14, 9.282, 11.748], [1.459, 1.979, 10.699], [7.638, 4.477, 6.462], [7.48, 4.8, 10.34], [6.981, 2.128, 9.808], [7.037, 1.801, 6.206], [3.736, 7.984, 9.242], [0.202, 2.462, 13.398], [10.33, 10.266, 9.9], [4.227, 7.091, 6.835], [0.634, 2.072, 7.014], [2.06, 8.692, 7.316], [9.97, 3.156, 16.394], [2.798, 1.919, 11.633], [7.76, 4.73, 13.403], [10.356, 3.988, 13.758], [0.232, 2.323, 11.762], [4.92, 8.819, 12.701], [10.15, 5.696, 7.447], [9.333, 5.071, 13.159], [1.544, 3.213, 7.752], [5.978, 0.838, 9.593], [6.539, 0.26, 5.829], [0.088, 8.867, 9.148], [5.784, 6.479, 8.811], [7.687, 3.846, 7.96], [4.573, 2.698, 8.072], [8.916, 8.606, 11.731], [5.008, 7.281, 9.978], [0.469, 8.68, 7.566], [9.09, 5.178, 6.321], [6.108, 8.357, 10.427], [5.279, 3.87, 8.987], [7.543, 8.986, 12.532], [10.352, 9.984, 6.791], [1.667, 2.101, 13.977], [9.134, 1.855, 15.801], [9.738, 0.863, 8.921], [4.386, 7.271, 12.819], [5.798, 6.813, 7.204], [8.799, 5.771, 10.381], [4.536, 1.378, 9.028], [9.944, 0.983, 7.321], [3.575, 8.362, 7.653], [6.475, 10.471, 16.71], [6.461, 5.6, 6.375], [4.228, 1.397, 13.863], [6.073, 9.755, 7.046], [2.2, 10.205, 13.221], [9.519, 5.755, 8.94], [6.605, 8.215, 6.894], [3.15, 3.108, 7.411], [6.627, 10.364, 8.462], [1.504, 2.949, 9.34], [10.481, 7.232, 7.049], [4.672, 1.365, 22.762], [5.674, 4.207, 15.457], [1.17, 8.086, 24.151], [1.168, 9.34, 22.568], [8.224, 6.97, 19.404], [6.419, 5.501, 23.051], [1.218, 0.186, 18.812], [1.172, 6.614, 22.763], [6.418, 4.126, 24.521], [8.166, 9.342, 22.568], [9.92, 5.503, 23.051], [4.672, 2.834, 24.153], [7.999, 5.655, 16.041], [1.004, 3.868, 20.525], [9.818, 1.177, 19.235], [2.412, 3.527, 17.093], [8.169, 6.617, 22.761], [10.379, 8.404, 12.425], [6.673, 8.155, 17.597], [1.173, 4.088, 22.571], [2.899, 7.945, 20.9], [6.316, 0.056, 20.929], [2.951, 6.509, 19.494], [1.33, 9.278, 20.431], [2.669, 1.923, 18.402], [2.922, 1.687, 24.579], [2.919, 4.128, 24.529], [3.004, 10.471, 20.875], [8.156, 3.98, 20.28], [9.915, 1.688, 24.578], [2.922, 6.938, 24.579], [6.45, 5.269, 20.875], [6.448, 2.732, 20.624], [6.236, 6.53, 19.167], [4.772, 2.3, 18.691], [6.419, 9.378, 24.526], [8.17, 1.37, 22.753], [4.67, 6.616, 22.76], [5.333, 6.503, 13.875], [9.917, 0.252, 23.052], [4.656, 3.771, 20.411], [6.418, 6.935, 24.578], [9.92, 6.938, 24.577], [4.676, 9.341, 22.566], [4.667, 4.089, 22.57], [2.919, 0.252, 23.051], [4.51, 7.69, 18.96], [9.914, 5.247, 20.869], [1.169, 1.364, 22.768], [4.626, 9.136, 20.513], [4.671, 8.086, 24.151], [9.991, 10.48, 20.876], [2.92, 9.379, 24.52], [8.17, 2.836, 24.147], [6.446, 1.19, 19.281], [3.139, 0.877, 16.81], [8.17, 4.094, 22.565], [6.424, 1.685, 24.576], [8.169, 8.086, 24.152], [9.918, 4.129, 24.522], [6.422, 0.249, 23.05], [2.862, 5.2, 21.018], [2.816, 2.806, 20.31], [10.157, 6.662, 18.866], [8.265, 8.792, 20.522], [5.061, 10.12, 18.723], [1.17, 2.838, 24.155], [9.657, 6.418, 13.999], [2.921, 5.5, 23.056], [9.915, 9.379, 24.523], [6.371, 7.999, 20.657], [10.175, 7.998, 20.467], [6.597, 5.412, 14.669], [8.1, 4.152, 17.115], [0.775, 8.34, 15.072], [4.231, 8.833, 16.461], [8.228, 9.35, 16.901], [9.597, 1.582, 14.253], [9.36, 0.536, 16.752], [4.508, 5.218, 19.04], [9.607, 8.151, 17.473], [1.552, 7.878, 18.714], [0.768, 4.197, 17.311], [7.652, 2.521, 16.022], [9.785, 7.209, 15.617], [9.411, 4.671, 18.412], [9.787, 2.661, 20.691], [0.312, 5.972, 16.696], [6.961, 4.636, 18.429], [8.181, 10.181, 19.015], [8.136, 2.317, 18.768], [1.427, 8.578, 13.355], [2.071, 9.351, 16.818], [0.732, 2.69, 18.698], [5.09, 1.97, 15.811]]}, "structure_after_r2SCAN": {"cell_angstrom": [10.5, 10.5, 30.0], "elements": "O O O O O O O O O O Si O O Si O Si O Si Si Si O O Si O Si Si O O O O O O O O O Si Si Si Si O O O O Si Si Si Si O O O O O O Si O Si Si Si O Si Si O O O Si O O O O O O O O O Hf O O Hf O O O O Hf Hf O Hf Hf O O O O O O O Hf Hf Hf O O O Hf O O O O Hf O O O O O Hf Hf O O O O Hf O O O Hf Hf O O Hf Hf O O O Hf O Hf O O Hf Hf O Hf O Hf O O O Ti Ti O O Ti O O O O O Ti O Ti O O O O O O Ti Pr O Pr", "tags": "11111101011001100110110011000111111010000000110010101101010001010100000021221212222211112112111112211221111222121222221121212211222221111121221111111111111111111111111", "positions_angstrom": [[4.506, 6.543, 11.327], [8.502, 8.611, 15.301], [9.136, 10.003, 10.934], [1.235, 0.387, 10.354], [9.737, 5.198, 11.571], [1.391, 5.299, 18.9], [4.453, 9.65, 7.183], [2.781, 7.368, 13.152], [8.537, 1.467, 6.734], [8.546, 7.31, 10.824], [5.533, 9.306, 17.271], [7.376, 3.233, 5.421], [0.946, 4.693, 7.423], [2.858, 1.267, 13.112], [5.885, 0.243, 11.101], [6.876, 3.673, 9.344], [5.668, 2.308, 6.946], [6.126, 9.281, 11.745], [1.466, 1.972, 10.682], [7.638, 4.477, 6.462], [7.488, 4.797, 10.339], [6.981, 2.128, 9.805], [7.037, 1.801, 6.206], [3.736, 7.984, 9.242], [0.243, 2.475, 13.37], [10.32, 10.263, 9.899], [4.227, 7.091, 6.835], [0.634, 2.072, 7.014], [2.06, 8.692, 7.316], [10.017, 3.183, 16.343], [2.815, 1.911, 11.591], [7.793, 4.756, 13.364], [10.388, 3.997, 13.736], [0.247, 2.325, 11.742], [4.904, 8.813, 12.69], [10.15, 5.696, 7.447], [9.368, 5.087, 13.143], [1.544, 3.213, 7.752], [5.978, 0.838, 9.593], [6.539, 0.26, 5.829], [0.088, 8.867, 9.148], [5.784, 6.479, 8.811], [7.687, 3.846, 7.96], [4.573, 2.698, 8.072], [8.898, 8.612, 11.726], [5.006, 7.279, 9.974], [0.469, 8.68, 7.566], [9.09, 5.178, 6.321], [6.104, 8.356, 10.424], [5.279, 3.87, 8.987], [7.528, 8.988, 12.532], [10.352, 9.984, 6.791], [1.712, 2.116, 13.94], [9.187, 1.884, 15.759], [9.738, 0.863, 8.921], [4.374, 7.265, 12.806], [5.798, 6.813, 7.204], [8.803, 5.773, 10.381], [4.536, 1.378, 9.028], [9.944, 0.983, 7.321], [3.575, 8.362, 7.653], [6.527, 10.5, 16.624], [6.461, 5.6, 6.375], [4.286, 1.393, 13.772], [6.073, 9.755, 7.046], [2.23, 10.216, 13.196], [9.519, 5.755, 8.94], [6.605, 8.215, 6.894], [3.15, 3.108, 7.411], [6.627, 10.364, 8.462], [1.504, 2.949, 9.34], [10.481, 7.232, 7.049], [4.754, 1.414, 22.682], [5.693, 4.161, 15.363], [1.252, 8.135, 24.072], [1.249, 9.389, 22.488], [8.29, 7.011, 19.34], [6.501, 5.551, 22.971], [1.3, 0.234, 18.714], [1.254, 6.664, 22.684], [6.5, 4.176, 24.442], [8.248, 9.391, 22.489], [10.001, 5.552, 22.971], [4.754, 2.884, 24.073], [7.966, 5.658, 15.998], [1.081, 3.915, 20.449], [9.893, 1.228, 19.158], [2.46, 3.593, 17.033], [8.251, 6.667, 22.681], [10.36, 8.43, 12.428], [6.741, 8.208, 17.542], [1.255, 4.138, 22.492], [2.963, 7.992, 20.82], [6.402, 0.094, 20.851], [3.022, 6.559, 19.412], [1.403, 9.326, 20.35], [2.742, 1.98, 18.32], [3.003, 1.736, 24.499], [3.001, 4.177, 24.45], [3.08, 10.521, 20.788], [8.235, 4.021, 20.214], [9.997, 1.738, 24.499], [3.003, 6.988, 24.499], [6.516, 5.314, 20.804], [6.52, 2.776, 20.556], [6.308, 6.583, 19.101], [4.851, 2.349, 18.608], [6.501, 9.428, 24.447], [8.252, 1.419, 22.673], [4.752, 6.666, 22.68], [5.311, 6.502, 13.871], [9.999, 0.301, 22.972], [4.742, 3.826, 20.322], [6.5, 6.985, 24.498], [10.001, 6.987, 24.497], [4.758, 9.39, 22.486], [4.749, 4.139, 22.49], [3.001, 0.302, 22.971], [4.583, 7.743, 18.898], [9.994, 5.302, 20.79], [1.251, 1.414, 22.688], [4.699, 9.18, 20.44], [4.753, 8.135, 24.071], [10.08, 10.536, 20.794], [3.002, 9.428, 24.44], [8.252, 2.885, 24.068], [6.516, 1.242, 19.214], [3.227, 0.94, 16.735], [8.252, 4.143, 22.486], [6.506, 1.734, 24.496], [8.251, 8.136, 24.072], [10.0, 4.179, 24.443], [6.504, 0.299, 22.971], [2.947, 5.254, 20.933], [2.892, 2.869, 20.218], [10.211, 6.703, 18.811], [8.328, 8.837, 20.455], [5.135, 10.165, 18.65], [1.252, 2.887, 24.076], [9.695, 6.432, 13.989], [3.002, 5.549, 22.976], [9.996, 9.429, 24.444], [6.439, 8.038, 20.595], [10.245, 8.05, 20.392], [6.599, 5.399, 14.62], [8.138, 4.177, 17.066], [0.851, 8.401, 15.044], [4.296, 8.842, 16.396], [8.288, 9.396, 16.861], [9.644, 1.584, 14.218], [9.43, 0.577, 16.718], [4.58, 5.267, 18.953], [9.654, 8.189, 17.417], [1.624, 7.939, 18.627], [0.815, 4.242, 17.251], [7.701, 2.536, 15.966], [9.864, 7.287, 15.57], [9.47, 4.706, 18.349], [9.863, 2.71, 20.619], [0.338, 6.018, 16.638], [7.023, 4.667, 18.393], [8.256, 10.212, 18.941], [8.206, 2.355, 18.704], [1.443, 8.6, 13.302], [2.145, 9.405, 16.77], [0.796, 2.74, 18.631], [5.193, 1.907, 15.723]]}, "notes_on_the_results": {"known_limit": "Where our DFT code holds a lanthanide's 4f shell in the core, it uses pslibrary's PAW files with an added f projector. That projector was set by agreement with VASP, so a repeat in VASP isn't wholly independent. "}, "run_times": ["melt and quench of 2 cells with the learned potential PET-MAD, 64 runs (167 atoms): 2,218 to 6,392 s each on 4 vCPUs (AMD EPYC, Intel Xeon).", "r²SCAN relaxation in our DFT code, 128 runs (167 atoms): 130 to 1,013 s each on 16 vCPUs (AMD EPYC, Intel Xeon).", "HSE06 single point in our DFT code, 4 runs (167 atoms): 500 to 757 s each on 16 vCPUs (AMD EPYC)."]}